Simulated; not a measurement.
{"formula": "EuCdSn", "space_group": "P6_3mc", "property": "plasma frequency and Fermi velocity", "method": {"name": "r²SCAN", "program": "The DFT code and BoltzTraP2 26.3.1", "known_error": "In our tests on 28 metals, its plasma frequencies missed the measured ones by 13% in the median and were mostly too high, most of all in the magnets Fe and FeSn, at 1.7 and 2.6 times the measured."}, "notes": ["BoltzTraP2 interpolated the bands from 280 irreducible k-points. The sums over the Fermi surface are at 300 K, without spin–orbit coupling. The plasma frequency is Drude's, unscreened. All electrons are taken to have one mean free path λ, which isn't calculated. Correlations that make electrons heavier are left out.", "These are the figures of the magnetic order that is given, and can change much with that order.", "The remaining notes are on the crystal's structure and ground state.", "r²SCAN puts Eu's filled 4f levels too high, which narrows the gap of a compound of divalent Eu or closes it, and its volume can be 5% too small.", "r²SCAN can choose the wrong magnetic order in a metal."], "structure": {"cell": {"a": 4.94, "c": 7.853}, "sites": [["Eu", "2a", 0, 0, 0], ["Cd", "2b", "1/3", "2/3", 0.2022], ["Sn", "2b", "1/3", "2/3", 0.7889]], "relaxed_in": "r²SCAN", "starting_structure": "a calculated one from the Materials Project"}, "values": {"plasma_frequency_eV": 1.47, "rms_fermi_velocity_1e5_m_per_s": 4.2, "resistivity_times_mean_free_path_1e-16_ohm_m2": 98.9, "lowest_plasma_frequency_eV": 1.08, "highest_plasma_frequency_eV": 1.64, "resistivity_times_mean_free_path_along_best_axis_1e-16_ohm_m2": 82.0, "resistivity_times_mean_free_path_along_worst_axis_1e-16_ohm_m2": 169, "spin_polarisation_of_current_percent": 56}, "ground_state": {"method": "r²SCAN", "program": "dft", "energy_above_hull_meV_per_atom": 0, "magnetic_order": "ferromagnetic"}, "notes_on_the_results": {"notes": ["The plasma frequency is 1.64 eV in the ab plane and 1.08 along c, with a root mean square of 1.47.", "The resistivity times λ is 82.0 × 10⁻¹⁶ Ω m² in the ab plane and 169 along c, with a harmonic mean of 98.9.", "The mean plasma frequency is 1.30 eV for the majority spin and 0.69 eV for the minority spin, which add in squares. In these sums the two spins have 0.11 and 0.02 states per eV and atom, with root-mean-square velocities of 4.00 and 5.28 × 10⁵ m/s. With one relaxation time, the current's spin polarisation is 56%, in favour of the majority spin.", "The remaining notes are on the crystal's structure and ground state.", "Spin–orbit coupling takes the ground state's density of states at the Fermi level from 0.14 to 0.38 per eV per atom."]}, "run_times": {"this_property": ["r²SCAN single point with band energies, 5 runs (6 atoms, 800 k-points, spin-polarised): from 22 s (bands at 105 k-points) to 40 s (bands at 320 k-points) on 16 vCPUs (AMD EPYC), summing to 2.6 min.", "BoltzTraP2, band interpolation and Boltzmann transport, 3 runs (6 atoms, 20 bands): from 15 s (56 irreducible k-points) to 19 s (280 irreducible k-points) on 4 vCPUs (AMD EPYC), summing to 51 s.", "Together these used 44 vCPU-minutes."]}}